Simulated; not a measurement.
{"formula": "LaMnSi", "space_group": "P4/nmm", "property": "surface energy and work function", "of": {"face": "(0 0 1)", "termination": "La, with Si at 1.03 Å beneath it as cut"}, "method": {"name": "r²SCAN on a slab", "program": "dft", "known_error": "In our r²SCAN tests on four faces of Fe and Ni, work functions were 0.25 to 1.0 eV too low, and Fe's mean surface energy matched measurement; other magnets' are untested."}, "notes": ["The slab was started in the crystal's magnetic order, and no other was tried at the face.", "The surface stress is rough: in our test on one face of a metal, it went from 0.8 to 1.9 N/m with the mesh and the thickness.", "The moments are sizes, for each element's outermost atoms, however deep those lie. Each is within a sphere whose radius is about 0.4 of its atom's shortest bond, so a change in that bond at the face changes the value by that alone.", "The cut breaks 22.6 La–La (3.92 Å) and 11.3 La–Si (3.59 Å) bonds per nm², for the two new faces together.", "The slab is bare and stoichiometric. A learned potential (PET-OMat) chose its cut and starting positions, from which r²SCAN relaxed it. A reconstruction may have been missed, and no other thickness was tried.", "The remaining notes are on the crystal's structure and ground state.", "r²SCAN can give a metal moments that are too large, or that the real one lacks, and can choose the wrong order.", "r²SCAN's large moments on Mn made several metals' volumes over 5% too large in our tests."], "structure": {"origin_choice": 2, "cell": {"a": 4.203, "c": 7.537}, "sites": [["La", "2c", 0.25, 0.25, 0.3302], ["Mn", "2a", 0.75, 0.25, 0], ["Si", "2c", 0.25, 0.25, 0.8067]], "relaxed_in": "r²SCAN", "starting_structure": "a calculated one from the Materials Project", "slab": {"atoms": 12, "thickness_A": 15.1, "surface_cell": {"a": 4.2, "b": 4.2, "gamma": 90.0}}}, "values": {"surface_energy_J_per_m2": 0.62, "work_function_eV": 2.4, "tensile_surface_stress_averaged_over_directions_N_per_m": 1.4, "outer_atoms_move_out_from_slab_middle_A": {"La": -0.07}, "moment_within_spheres_of_topmost_atoms_μB": {"Mn": 3.56}, "their_moment_within_spheres_in_the_crystal_μB": {"Mn": 3.64}}, "measured": ["Measured on LaMnSi (P4/nmm): work function 3.2 eV."], "ground_state": {"method": "r²SCAN", "program": "dft", "energy_above_hull_meV_per_atom": 0, "magnetic_order": "antiferromagnetic"}, "run_times": {"this_property": ["The learned potential PET-OMat, first guess at the structure, which DFT may not use (6 atoms): 7 s on 4 vCPUs (Intel Xeon).", "The learned potential PET-OMat, screening and relaxations of candidate slabs (at most 96 atoms, 12 faces): 1.7 min on 16 vCPUs (AMD EPYC).", "r²SCAN relaxation in a fixed cell (12 atoms, 81 k-points, spin-polarised, cell with vacuum, 5 steps): 19 s on 16 vCPUs (AMD EPYC).", "r²SCAN single point, 2 runs (spin-polarised): 20 s (6 atoms, 1,521 k-points) and 50 s (12 atoms, 169 k-points, cell with vacuum) on 16 vCPUs.", "Together these used 51 vCPU-minutes."]}}